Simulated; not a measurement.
{"material": "amorphous Ge₃₁Sb₃₀Se₃₄S₅", "nominal_atomic_percent": {"Ge": 31.0, "S": 5.0, "Sb": 30.0, "Se": 34.0}, "how_its_cells_were_made": "A learned potential (a NEP) cooled 6 melts of about 100 atoms (starting temperature 1200 K) at 0.7 K/ps, under 0.3 GPa, and another, PET-MAD, annealed them. VASP, in r²SCAN+rVV10 without spin, then relaxed each glass's atoms and volume at 0 K. The melts were cooled under a load, which was chosen to bring six trial glasses near their measured densities. So fast a quench leaves more disorder than a real glass has, and the composition may really crystallise or unmix.", "cell": "Number 1 of 6. One cell's values scatter about the glass's.", "atoms_in_the_cell": {"Ge": 31, "S": 5, "Sb": 30, "Se": 34}, "structure": {"method": "A learned potential's quench, last relaxed in r²SCAN+rVV10 by our DFT code.", "cubic_cell_side_angstrom": 14.096, "positions_angstrom": {"Ge": [[9.77, 2.8, 12.45], [12.94, 13.96, 8.71], [7.52, 11.08, 11.31], [11.7, 13.12, 13.78], [9.94, 7.72, 1.88], [9.53, 10.12, 1.44], [5.86, 9.83, 3.37], [9.59, 12.28, 8.9], [9.91, 13.66, 3.24], [8.09, 10.83, 3.3], [4.77, 0.14, 10.56], [3.29, 5.94, 1.85], [8.75, 7.87, 12.62], [13.67, 7.24, 2.1], [1.02, 5.05, 1.67], [12.52, 2.67, 4.33], [13.85, 3.1, 7.58], [11.86, 1.33, 12.84], [12.53, 8.76, 3.76], [5.31, 9.74, 13.71], [7.21, 6.74, 9.05], [10.74, 3.47, 1.54], [4.13, 12.54, 1.1], [2.05, 5.58, 12.11], [6.63, 6.32, 5.78], [9.29, 10.28, 13.07], [8.75, 3.44, 4.47], [11.79, 10.66, 2.31], [2.0, 9.35, 3.52], [1.32, 8.02, 9.54], [4.87, 8.99, 8.63]], "S": [[7.75, 13.04, 3.56], [8.38, 5.96, 7.2], [3.42, 7.5, 9.89], [11.6, 4.62, 3.19], [10.44, 4.67, 13.72]], "Sb": [[7.3, 1.86, 7.63], [4.47, 1.47, 8.25], [7.58, 1.57, 13.36], [2.92, 10.21, 12.4], [12.19, 8.76, 10.08], [2.37, 11.99, 8.07], [1.61, 1.12, 1.29], [5.19, 4.11, 2.42], [9.18, 3.97, 10.05], [13.75, 11.78, 0.81], [4.38, 3.1, 5.02], [8.34, 6.08, 0.48], [0.84, 5.76, 5.18], [6.07, 11.85, 7.3], [3.29, 7.15, 4.31], [0.39, 7.98, 6.98], [3.72, 11.4, 3.5], [4.53, 11.48, 10.09], [5.99, 3.87, 12.89], [3.74, 2.05, 12.33], [0.24, 1.74, 11.82], [9.65, 6.8, 10.37], [10.36, 7.42, 4.55], [8.39, 13.39, 6.81], [7.37, 0.84, 10.6], [12.8, 3.38, 9.98], [9.12, 9.83, 5.57], [6.36, 8.99, 5.92], [0.08, 10.21, 5.24], [4.04, 13.54, 6.28]], "Se": [[0.4, 4.42, 13.59], [12.09, 4.07, 6.35], [9.27, 13.23, 11.14], [13.93, 6.82, 10.94], [0.25, 13.53, 10.58], [11.88, 11.91, 8.14], [1.76, 4.34, 7.18], [4.19, 0.73, 1.8], [11.49, 11.05, 12.43], [12.0, 7.79, 7.65], [0.59, 13.31, 2.76], [3.04, 3.81, 10.59], [11.45, 12.14, 4.2], [8.58, 2.73, 2.08], [2.66, 12.65, 13.31], [6.69, 1.86, 4.94], [1.22, 8.87, 1.3], [11.26, 1.42, 9.26], [0.18, 0.8, 6.95], [11.94, 7.58, 0.48], [3.7, 6.58, 13.68], [4.9, 4.98, 6.74], [0.43, 10.17, 9.93], [6.99, 5.7, 3.47], [10.34, 1.35, 4.84], [6.26, 11.9, 0.19], [9.64, 13.41, 0.87], [5.88, 8.28, 1.48], [3.14, 9.69, 6.94], [1.43, 3.07, 3.07], [12.36, 1.84, 1.08], [6.54, 4.28, 10.28], [6.48, 8.54, 11.92], [8.81, 10.07, 9.36]]}}, "density": {"method": "The volume that VASP's r²SCAN+rVV10 gave after the learned potential's quench.", "known_error": "It was about 4% under the measured density in 32 chalcogenide glasses and films.", "g_per_cm3": 5.19}, "thermal_conductivity": {"method": "Calculated by the harmonic theory of Allen and Feldman, in r²SCAN+rVV10 without spin, by our plane-wave PAW DFT code. That relaxed the cell's atoms again at its volume, to 0.003 eV/Å, and found its force constants by perturbation theory, at 300 eV and Γ. They were interpolated to 4×4×4 wavevectors. The long-ranged forces of the Born charges are left out in this cell, and the levels there are smeared by 0.05 eV. A mode's diffusivity sums its couplings to the others by the heat flux, and we gave that sum's delta function a Gaussian's standard deviation of 0.4 meV, which is four spacings of the lower half of the modes. The modes have Bose–Einstein statistics, and the structure is frozen at every temperature. Anharmonicity, the long free paths of sound waves, any electrons' heat and a film's interfaces are left out.", "known_error": "It usually reads low, and it failed its check on changes. For about 35 chalcogenide glasses and films at room temperature, it gave a median of about 0.75 of the measured value, and 0.6 to 1.15 for eight in ten. Most bulk selenides read about 0.7, as did Ge₂Sb₂Te₅, the best-measured film, while one laboratory's films and two Te-rich glasses mostly read high. It followed the changes among bulk Ge–Ga–Se glasses, but among like tellurides it did worse than assuming none. Other temperatures are unchecked, and many such glasses soften or crystallise below 600 K.", "at_300_k_w_per_m_k": 0.159, "along_x_y_and_z_at_300_k_w_per_m_k": [0.153, 0.164, 0.159], "by_temperature_w_per_m_k": {"100 K": 0.145, "150 K": 0.153, "200 K": 0.156, "250 K": 0.158, "300 K": 0.159, "400 K": 0.16, "500 K": 0.16, "600 K": 0.16}, "notes_on_the_results": {"cautions": ["Its response to a field was very uneven, or off by over 10% by the program's estimate, so it was run again without the field."]}}, "run_times": ["r²SCAN+rVV10 relaxation, perturbation theory with a field and Allen–Feldman sums in our DFT code (100 atoms): 996 s on 16 vCPUs (AMD EPYC).", "r²SCAN+rVV10 relaxation, perturbation theory and Allen–Feldman sums in our DFT code (100 atoms): 761 s on 16 vCPUs (AMD EPYC)."]}